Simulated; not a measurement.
{"formula": "MgMoO4", "space_group": "P2/c", "property": "relaxed structure and ground state", "method": {"name": "PBE+D3", "program": "dft", "in_general": "The crystal is relaxed with density functional theory in a plane-wave PAW code, using PBE+D3, with spin. That is PBE, a GGA functional, with the D3(BJ) correction for dispersion forces. DFT starts from a learned potential's guess (PET-MAD or PET-OMat) where that lies near the starting structure, and from the starting structure too where the guess goes far. A few collinear magnetic orders are tried wherever a moment survives, and the relaxation keeps the starting symmetry unless such an order lowers it. All this is at 0 K, for perfectly ordered crystals, without zero-point energy, spin–orbit coupling or a Hubbard U.", "caveats": ["This is the dense wolframite form. The usual form is in C2/m, and is calculated apart."]}, "values": {"volume_Å3_per_atom": 10.98, "density_g_per_cm3": 4.64, "formation_energy_eV_per_atom": -2.311, "band_gap_eV": 2.52, "least_direct_gap_eV": 2.57, "magnetic_order": "none"}, "structure": {"cell": {"a": 4.701, "b": 5.72, "c": 4.9, "beta": 90.01}, "sites": [["Mg", "2e", 0, 0.1778, 0.25], ["Mo", "2f", 0.5, 0.6888, 0.25], ["O", "4g", 0.2436, 0.1214, 0.5978], ["O", "4g", 0.2829, 0.3937, 0.0594]], "relaxed_in": "PBE+D3", "starting_structure": "a calculated one from the Materials Cloud three-dimensional crystals database, as copied in the data set Massive Atomic Diversity", "before_relaxation": {"space_group": "P2/c", "cell": {"a": 4.697, "b": 5.69, "c": 4.884, "beta": 90.06}, "sites": [["Mg", "2e", 0, 0.1768, 0.25], ["Mo", "2f", 0.5, 0.6878, 0.25], ["O", "4g", 0.2428, 0.1214, 0.599], ["O", "4g", 0.2844, 0.3942, 0.0609]]}}, "notes_on_the_results": {"notes": ["Relaxed MgMoO₄: space group P2/c, 12 atoms in the primitive cell, 10.98 Å³ per atom, 4.64 g/cm³", "Neighbours: Mg has 6 O (2 at 2.04, 2 at 2.08 and 2 at 2.19 Å) [MgO₆ octahedron, angles 77 to 106°]. Mo has 6 O (2 at 1.79, 2 at 1.89 and 2 at 2.18 Å) [MoO₆ octahedron, uneven bonds, angles 74 to 105°]. O1 has 1 Mo at 1.79 Å and 2 Mg at 2.08 and 2.19 Å. O2 has 2 Mo at 1.89 and 2.18 Å and 1 Mg at 2.04 Å. The shortest Mg–Mg distance is 3.18 Å, Mo–Mo 3.27 Å and Mg–Mo 3.48 Å.", "Formation energy: −2.311 eV per atom, from hcp Mg (space group P6_3/mmc), bcc Mo (space group Im-3m) and O₂ molecules.", "Magnetism: no moments survive from a start with parallel spins.", "Band gap (PBE+D3): 2.52 eV, indirect, from the zone-boundary point k = (0.5, 0, 0) to the zone-boundary point k = (0, 0.5, 0). The least direct gap is 2.57 eV, at the zone-boundary point k = (0, 0.5, 0). Here k is in the reciprocal axes of the conventional cell."]}, "run_times": {"this_calculation": ["PBE+D3 single point, 2 runs (12 atoms): 15 s (72 k-points, spin-polarised) and 19 s (300 k-points) on 4 vCPUs (Intel Xeon).", "PBE+D3 relaxation (12 atoms, 72 k-points, 7 steps): 20 s on 4 vCPUs (Intel Xeon).", "PBE+D3 single point with band energies, 3 runs (12 atoms, 72 k-points): from 7 s (bands at 20 k-points) to 18 s (bands at 139 k-points) on 4 vCPUs (Intel Xeon), summing to 32 s.", "s-dftd3, D3 dispersion energies at several volumes (12 atoms): 1 s on 4 vCPUs (AMD EPYC).", "Together these used 5.8 vCPU-minutes."]}}